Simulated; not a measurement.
{"formula": "Ni7Sn", "space_group": "Fm-3m", "property": "magnetocrystalline anisotropy and orbital moments", "method": {"name": "r²SCAN with spin–orbit coupling, by second variation with a local stand-in for r²SCAN's exchange–correlation kernel in the spins' response", "program": "dft", "known_error": "We haven't tested its orbital moments against measurements."}, "notes": ["Orbital moments are means over a site's atoms, within atomic spheres, in second variation, and positive where parallel to the atom's spin.", "The finest k-mesh has 432 points, with 63 empty bands and a smearing of 0.1 eV.", "An element's sites are numbered as they come in the structure.", "The remaining notes are on the crystal's structure and ground state.", "r²SCAN can give a metal moments that are too large, or that the real one lacks, and can choose the wrong order."], "values": {"anisotropy_constant_MJ_per_m3": null, "spin_magnetisation_T": 0.46, "orbital_moments_μB": {"spins along a": {"Ni1": 0.067, "Ni2": 0.034}}}, "structure": {"cell": {"a": 7.195}, "sites": [["Ni", "4a", 0, 0, 0], ["Ni", "24d", 0, 0.25, 0.25], ["Sn", "4b", 0.5, 0.5, 0.5]], "relaxed_in": "r²SCAN", "starting_structure": "a calculated one from the Alexandria database"}, "ground_state": {"method": "r²SCAN", "program": "dft", "energy_above_hull_meV_per_atom": 73, "magnetic_order": "ferromagnetic"}, "notes_on_the_results": {"notes": ["Spin–orbit coupling is added to the collinear state by second variation. In r²SCAN the spin moments within atomic spheres are Ni1 0.91, Ni2 0.53 μB.", "The crystal and its order are cubic, so to second order in the coupling no direction is favoured. The fourth-order constant that is left isn't calculated. In a metal it is usually some hundredths of a MJ/m³, but can be much more where an atom has a large orbital moment."]}, "run_times": {"this_property": ["r²SCAN single point with force-theorem magnetic anisotropy (8 atoms, 432 k-points, spin-polarised): 2.3 min on 4 vCPUs (Intel Xeon)."]}}